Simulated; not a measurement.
{"material": "amorphous SiO₂/largely crystalline HfO₂ with an oxide layer of 75% Al and 25% Nb", "family": "dipole layers between amorphous silica and largely crystalline hafnia", "design": {"dopant": "Nb", "codopant": "Al", "share": 75}, "added_cations_1e14_per_cm2": {"Al": 5.44, "Nb": 1.81}, "method": "Learned potentials made this structure. NEP89 quenched the two films, and PET-MAD relaxed them, and then, with every mass set to 25 u, melted the middle of the stack at 5000 K, held it at 3200 K for 4.5 ps, cooled it to 1400 K in 9 ps and then to 100 K, and relaxed it. r²SCAN at 500 eV (PAW, Γ point, dipole correction) then relaxed it for up to 12 steps, towards 0.12 eV/Å. Atoms tagged 0 stayed where the potentials put them, and those tagged 2 moved as one body. The undoped stacks' and crystalline oxides' values were calculated beforehand in the DFT code, with the same PAW files. A threshold shift is the vacuum step of a blank, which is the same stack with a layer of HfO₂, less this stack's.", "check_against_measurements": "This method missed its check: for six elements, differences between mean shifts were 0.32 V off, where 0.25 was allowed and predicting no change gives 0.44. That supports a large change's direction, and not its size. The other quantities are unchecked. Measured with Al alone, in other stacks: +40 mV for each 10¹⁴/cm² (Suarez-Segovia et al., IEEE Electron Device Letters), and +0.12 V for 0.56 nm of its oxide (Zheng et al., IEEE Transactions on Electron Devices, 2022). No measured shift was compared for Nb.", "limits": "There is no silicon channel, gate metal or fixed charge, and the layer was put at the interface by hand. The potentials have no explicit long-range electrostatics. PET-MAD's energies favour large dipoles more than r²SCAN's do, so it probably exaggerates differences between layers. The slab's free faces can set its gap. The melt's height is fixed by an assumed volume for each oxide, which the added thickness mostly repeats.", "note": "This is one small glass. Its step scatters from glass to glass by 0.6 to 1.2 V, depending on the layer, so only the mean of many is a prediction. A state's shares are as the DFT code divides it among the atoms, and another division would give other shares.", "zero_of_the_shifts": "The blank only adds HfO₂ to HfO₂, which should shift nothing, yet its vacuum step lies 0.26 ± 0.05 V from that of the stack with no layer, for an unknown cause. So the zero of these shifts is unsure by about that much, and those from the blank were mostly more negative than the measured ones.", "threshold_shift_of_all_cells_V": {"mean": 0.291, "standard_error": 0.074, "cells": 128, "mean_from_the_stack_with_no_layer": 0.556}, "r2SCAN": {"vacuum_step_hafnia_less_silica_eV": 0.174, "slab_gap_eV": 2.484, "highest_filled_state_shares": {"Si": 0.0, "O": 0.95, "Hf": 0.04, "Nb": 0.0, "Al": 0.01}, "lowest_empty_state_shares": {"Si": 0.02, "O": 0.31, "Hf": 0.01, "Nb": 0.66, "Al": 0.01}, "threshold_shift_V": -0.571, "largest_force_left_eV_per_angstrom": 0.097, "dopants": {"Al": {"effective_coordination_number": 4.03, "oxygen_bond_angstrom": 1.783, "share_of_its_oxygens_on_Si": 0.29, "share_of_its_oxygens_on_Hf": 0.71}, "Nb": {"effective_coordination_number": 4.22, "oxygen_bond_angstrom": 1.9, "share_of_its_oxygens_on_Si": 0.62, "share_of_its_oxygens_on_Hf": 0.38}}, "Si_O_Si_bridges": 40, "oxygens_on_one_Si": 16, "O_O_bonds": 0}, "structure_from_the_learned_potentials": {"cell_angstrom": [10.5, 10.5, 30.0], "elements": "Si O O Si Si Si Si O O Si Si O Si O O O O O O Si O O Si O O O O Si O Si O Si O O O O O O Si O O O Si O Si O Si Si O Si O Si Si O O Si O O O O O O O Si O Si O O O O O O O O O O Hf O O O O O O Hf Hf O Hf Hf Hf Hf O Hf O O Hf Hf Hf O O O O O O Hf Hf O O O O O O O Hf O O Hf O O O O O Hf O Hf O O O O O O O Hf O Hf O Hf Hf O O O Hf O Hf Hf O O Nb O Al Al Al Al O Al O O Nb O O O O Al O O O O", "tags": "1110011111001010100011011001101010001010101110000111001010011011011101011112112112111111121112112111212211211121221112212111221212211211211122111111111111111111111111", "positions_angstrom": [[2.358, 1.39, 14.813], [1.825, 3.451, 12.118], [2.096, 10.438, 11.408], [3.596, 3.694, 6.828], [5.059, 10.08, 8.648], [8.614, 4.41, 11.978], [0.59, 6.768, 10.852], [8.036, 0.585, 12.575], [8.52, 3.794, 13.504], [0.665, 9.779, 11.087], [6.963, 6.134, 8.415], [6.933, 4.547, 8.706], [8.747, 9.656, 12.762], [4.485, 0.013, 5.438], [4.965, 7.667, 14.682], [4.47, 0.942, 7.952], [6.04, 2.437, 13.346], [0.477, 1.61, 8.095], [4.698, 9.013, 7.5], [1.615, 8.083, 7.287], [3.892, 4.166, 14.834], [10.188, 6.18, 9.589], [4.222, 6.594, 6.781], [10.072, 4.157, 11.329], [7.687, 3.454, 11.074], [10.227, 4.294, 7.437], [6.672, 10.283, 8.814], [3.577, 0.378, 11.003], [4.666, 2.684, 17.763], [5.058, 1.201, 6.434], [5.924, 7.361, 12.156], [3.952, 9.093, 6.036], [10.248, 0.024, 9.966], [4.401, 7.62, 5.5], [2.312, 8.982, 6.078], [0.42, 6.954, 7.214], [1.002, 8.27, 10.563], [8.428, 6.353, 7.713], [4.257, 3.057, 9.841], [5.656, 6.439, 7.523], [10.341, 9.788, 12.446], [4.059, 3.789, 8.376], [4.912, 1.318, 13.542], [8.449, 1.542, 15.019], [7.139, 3.202, 9.583], [4.502, 2.638, 5.984], [7.608, 0.792, 7.916], [0.862, 3.185, 7.912], [8.03, 2.126, 8.787], [7.311, 7.247, 11.339], [1.496, 7.754, 14.465], [1.107, 4.195, 10.867], [9.959, 5.845, 7.953], [2.048, 3.235, 6.812], [8.174, 8.567, 11.651], [10.395, 0.1, 8.349], [6.952, 7.037, 9.768], [1.39, 3.783, 9.339], [3.802, 5.15, 6.18], [3.321, 1.799, 10.237], [4.63, 0.411, 12.232], [8.996, 0.065, 7.486], [8.901, 5.268, 17.679], [5.255, 6.69, 13.449], [0.916, 9.347, 8.088], [0.588, 6.513, 13.959], [5.742, 2.462, 9.815], [4.254, 9.796, 9.994], [6.688, 1.162, 6.599], [1.797, 5.681, 10.919], [2.917, 7.122, 7.696], [8.108, 5.922, 11.862], [3.838, 10.357, 20.837], [0.887, 0.686, 20.31], [9.44, 8.159, 17.213], [6.618, 0.319, 24.562], [2.702, 5.376, 16.117], [0.221, 5.88, 19.447], [8.548, 6.095, 22.922], [9.335, 2.967, 19.561], [0.837, 1.81, 14.774], [9.812, 4.055, 22.181], [3.461, 5.49, 19.757], [4.808, 0.688, 16.885], [8.834, 7.025, 18.623], [6.807, 3.95, 16.261], [0.191, 10.402, 18.484], [5.351, 6.5, 19.784], [0.019, 2.411, 21.14], [5.146, 5.895, 23.432], [8.997, 7.46, 20.69], [5.419, 2.35, 21.589], [6.436, 8.499, 20.646], [3.458, 9.487, 23.39], [6.951, 10.335, 19.904], [10.224, 5.984, 21.631], [7.484, 7.673, 22.216], [1.245, 9.624, 16.889], [3.789, 6.074, 12.928], [9.75, 6.406, 14.891], [6.53, 4.897, 24.406], [3.169, 0.384, 18.38], [0.25, 7.596, 22.686], [5.378, 9.938, 23.372], [2.143, 7.052, 19.237], [5.559, 10.008, 18.538], [7.292, 2.762, 22.473], [6.031, 6.19, 21.653], [6.791, 7.187, 18.403], [4.098, 7.878, 18.695], [1.87, 2.558, 22.307], [3.082, 7.787, 20.905], [2.622, 0.63, 22.135], [5.944, 7.966, 23.542], [8.714, 9.052, 14.257], [5.687, 7.776, 16.649], [1.408, 3.427, 19.844], [6.263, 0.351, 21.755], [4.504, 4.182, 22.409], [1.976, 4.171, 17.427], [3.392, 6.627, 23.934], [2.815, 4.141, 21.292], [6.153, 4.74, 19.314], [6.505, 3.141, 18.262], [8.427, 9.353, 22.833], [9.771, 0.887, 22.277], [7.122, 9.218, 16.278], [8.783, 2.482, 24.512], [7.401, 6.692, 15.855], [1.719, 5.721, 21.9], [4.338, 1.373, 22.959], [8.49, 4.91, 15.609], [9.392, 0.461, 16.988], [8.06, 1.011, 23.393], [6.088, 5.381, 13.946], [10.144, 9.42, 21.487], [8.184, 4.138, 23.607], [6.556, 1.894, 19.861], [8.947, 10.076, 19.703], [3.83, 2.605, 20.299], [2.342, 7.754, 22.69], [1.337, 9.685, 22.438], [2.709, 2.349, 18.439], [10.463, 3.952, 18.296], [0.795, 8.627, 19.566], [9.796, 3.517, 16.334], [2.369, 8.862, 15.748], [5.252, 0.577, 14.923], [7.762, 2.052, 13.48], [5.474, 4.71, 15.436], [3.992, 9.591, 19.316], [10.056, 1.805, 15.951], [4.217, 3.995, 11.225], [7.82, 0.349, 16.183], [2.504, 10.285, 14.52], [1.59, 5.234, 14.306], [3.332, 4.261, 12.905], [0.758, 1.867, 17.816], [3.383, 2.07, 13.651], [6.763, 1.313, 17.187], [3.058, 1.697, 16.236], [8.533, 8.065, 15.661], [2.159, 7.05, 17.08], [4.114, 9.191, 16.49], [0.094, 6.699, 12.424], [4.68, 5.824, 16.605]]}, "structure_after_r2SCAN": {"cell_angstrom": [10.5, 10.5, 30.0], "elements": "Si O O Si Si Si Si O O Si Si O Si O O O O O O Si O O Si O O O O Si O Si O Si O O O O O O Si O O O Si O Si O Si Si O Si O Si Si O O Si O O O O O O O Si O Si O O O O O O O O O O Hf O O O O O O Hf Hf O Hf Hf Hf Hf O Hf O O Hf Hf Hf O O O O O O Hf Hf O O O O O O O Hf O O Hf O O O O O Hf O Hf O O O O O O O Hf O Hf O Hf Hf O O O Hf O Hf Hf O O Nb O Al Al Al Al O Al O O Nb O O O O Al O O O O", "tags": "1110011111001010100011011001101010001010101110000111001010011011011101011112112112111111121112112111212211211121221112212111221212211211211122111111111111111111111111", "positions_angstrom": [[2.142, 1.474, 14.634], [1.68, 3.387, 12.07], [2.051, 10.432, 11.378], [3.596, 3.694, 6.828], [5.059, 10.08, 8.648], [8.495, 4.47, 11.91], [0.549, 6.769, 10.833], [8.008, 0.68, 12.381], [8.383, 3.873, 13.427], [0.633, 9.761, 11.076], [6.963, 6.134, 8.415], [6.933, 4.547, 8.706], [8.653, 9.73, 12.624], [4.485, 0.013, 5.438], [4.708, 7.721, 14.54], [4.47, 0.942, 7.952], [5.914, 2.495, 13.202], [0.477, 1.61, 8.095], [4.698, 9.013, 7.5], [1.615, 8.083, 7.287], [3.674, 4.284, 14.677], [10.197, 6.173, 9.563], [4.222, 6.594, 6.781], [9.934, 4.179, 11.229], [7.585, 3.447, 11.068], [10.227, 4.294, 7.437], [6.672, 10.283, 8.814], [3.524, 0.373, 10.958], [4.411, 2.749, 17.634], [5.058, 1.201, 6.434], [5.85, 7.498, 12.097], [3.952, 9.093, 6.036], [10.223, 0.008, 9.953], [4.401, 7.62, 5.5], [2.312, 8.982, 6.078], [0.42, 6.954, 7.214], [1.009, 8.257, 10.554], [8.428, 6.353, 7.713], [4.208, 3.048, 9.83], [5.656, 6.439, 7.523], [10.271, 9.777, 12.41], [4.059, 3.789, 8.376], [4.771, 1.411, 13.452], [8.222, 1.606, 14.862], [7.091, 3.184, 9.563], [4.502, 2.638, 5.984], [7.608, 0.792, 7.916], [0.862, 3.185, 7.912], [8.03, 2.126, 8.787], [7.223, 7.324, 11.276], [1.284, 7.833, 14.282], [0.982, 4.157, 10.846], [9.959, 5.845, 7.953], [2.048, 3.235, 6.812], [8.117, 8.637, 11.5], [10.395, 0.1, 8.349], [6.883, 7.089, 9.712], [1.39, 3.783, 9.339], [3.802, 5.15, 6.18], [3.269, 1.784, 10.182], [4.556, 0.429, 12.188], [8.996, 0.065, 7.486], [8.585, 5.331, 17.496], [5.069, 6.778, 13.301], [0.916, 9.347, 8.088], [0.367, 6.577, 13.863], [5.695, 2.45, 9.795], [4.223, 9.787, 9.97], [6.688, 1.162, 6.599], [1.712, 5.629, 10.993], [2.917, 7.122, 7.696], [7.973, 5.969, 11.778], [3.435, 10.395, 20.644], [0.497, 0.734, 20.108], [9.154, 8.216, 17.042], [6.187, 0.345, 24.358], [2.454, 5.444, 15.989], [-0.151, 5.928, 19.261], [8.117, 6.122, 22.717], [8.923, 3.0, 19.307], [0.613, 1.879, 14.598], [9.381, 4.081, 21.976], [3.083, 5.531, 19.569], [4.551, 0.789, 16.762], [8.53, 7.088, 18.44], [6.54, 4.009, 16.11], [-0.158, 10.424, 18.299], [4.99, 6.541, 19.569], [-0.395, 2.442, 20.942], [4.715, 5.922, 23.227], [8.581, 7.488, 20.502], [4.99, 2.373, 21.394], [6.023, 8.541, 20.447], [3.028, 9.513, 23.185], [6.584, 10.38, 19.725], [9.796, 6.011, 21.444], [7.054, 7.7, 22.011], [0.975, 9.704, 16.718], [3.63, 6.2, 12.705], [9.525, 6.463, 14.771], [6.099, 4.923, 24.201], [2.865, 0.464, 18.191], [-0.181, 7.622, 22.481], [4.947, 9.964, 23.167], [1.768, 7.087, 19.043], [5.226, 10.024, 18.344], [6.861, 2.788, 22.268], [5.598, 6.225, 21.441], [6.485, 7.256, 18.224], [3.731, 7.939, 18.532], [1.439, 2.585, 22.102], [2.65, 7.826, 20.712], [2.191, 0.656, 21.93], [5.513, 7.992, 23.337], [8.488, 9.12, 14.1], [5.421, 7.883, 16.494], [1.006, 3.458, 19.645], [5.833, 0.377, 21.55], [4.073, 4.208, 22.204], [1.668, 4.251, 17.261], [2.961, 6.653, 23.729], [2.392, 4.18, 21.097], [5.842, 4.801, 19.127], [6.279, 3.196, 18.125], [7.996, 9.379, 22.629], [9.34, 0.913, 22.072], [6.856, 9.293, 16.09], [8.352, 2.509, 24.307], [7.129, 6.766, 15.672], [1.288, 5.748, 21.695], [3.908, 1.399, 22.754], [8.221, 4.966, 15.446], [9.108, 0.48, 16.79], [7.629, 1.037, 23.188], [5.858, 5.44, 13.793], [9.713, 9.436, 21.305], [7.754, 4.164, 23.402], [6.16, 1.925, 19.698], [8.572, 10.107, 19.511], [3.417, 2.649, 20.102], [1.911, 7.78, 22.485], [0.906, 9.712, 22.233], [2.397, 2.419, 18.235], [10.124, 3.999, 18.107], [0.382, 8.639, 19.356], [9.52, 3.569, 16.153], [2.11, 8.957, 15.581], [5.105, 0.683, 14.839], [7.629, 2.12, 13.3], [5.241, 4.837, 15.316], [3.641, 9.651, 19.122], [9.853, 1.849, 15.822], [4.107, 4.021, 11.166], [7.533, 0.436, 15.998], [2.292, 10.37, 14.348], [1.386, 5.307, 14.158], [3.135, 4.394, 12.777], [0.44, 1.914, 17.574], [3.245, 2.136, 13.531], [6.526, 1.356, 17.095], [2.813, 1.804, 16.068], [8.256, 8.139, 15.497], [1.856, 7.11, 16.887], [3.843, 9.283, 16.314], [-0.104, 6.721, 12.322], [4.422, 5.911, 16.493]]}, "run_times": ["melt and quench of 2 cells with the learned potential PET-MAD, 64 runs (166 atoms): 2,433 to 7,485 s each on 4 vCPUs (AMD EPYC, Intel Xeon).", "r²SCAN relaxation, 128 runs (166 atoms): 93 to 1,123 s each on 16 vCPUs (AMD EPYC, Intel Xeon).", "HSE06 single point, 4 runs (166 atoms): 483 to 681 s each on 16 vCPUs (AMD EPYC)."]}